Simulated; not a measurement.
{"formula": "Be2GeSiN4", "space_group": "I-4", "property": "surface energy and band edges", "of": {"face": "(0 0 1)", "terminations": ["2 N, with BeSi at 1.00 Å beneath it as cut", "BeGe, with 2 N at 1.07 Å beneath it as cut"]}, "method": {"name": "r²SCAN on a slab", "program": "dft"}, "notes": ["The cut breaks 11.8 Be–N (1.76 Å) and 11.8 Ge–N (1.85 Å) bonds per nm², for the two new faces together.", "The slab's two sides differ, so its energy and stress are their means, and any pair of numbers is in the order of the terminations.", "The slab is bare and stoichiometric. A learned potential (PET-OMat) chose its cut.", "The remaining notes are on the crystal's structure and ground state.", "The gap in r²SCAN is typically 20 to 30% too narrow, by our tests."], "caution": "Some of these results are doubtful; see the notes after them.", "values": {"mean_surface_energy_J_per_m2": null, "ionisation_energy_eV": null, "electron_affinity_eV": null}, "structure": {"cell": {"a": 4.115, "c": 8.267}, "sites": [["Be", "2a", 0, 0, 0], ["Be", "2c", 0, 0.5, 0.25], ["Ge", "2b", 0, 0, 0.5], ["Si", "2d", 0, 0.5, 0.75], ["N", "8g", 0.2377, 0.2441, 0.8704]], "relaxed_in": "r²SCAN", "starting_structure": "a calculated one from the Open Quantum Materials Database", "slab": {"atoms": 40, "thickness_A": 20.7, "surface_cell": {"a": 4.11, "b": 4.11, "gamma": 90.0}}}, "ground_state": {"method": "r²SCAN", "program": "dft", "energy_above_hull_meV_per_atom": 7, "magnetic_order": "none"}, "notes_on_the_results": {"notes": ["As cut, the slab has an electric field inside, from a polar cut or from charge that passes between its sides, and it wasn't relaxed. Another termination of this face needn't have one. Such a field tilts a slab's levels, and makes its energy depend on its thickness. So its figures are unreliable, and none is given as a value."], "on_the_method": {"known_error": "None applies, since it gives no value."}}, "run_times": {"this_property": ["The learned potential PET-OMat, first guess at the structure, which DFT may not use (8 atoms): 9 s on 4 vCPUs (Intel Xeon).", "The learned potential PET-OMat, screening and relaxations of candidate slabs, 5 runs (at most 128 atoms): from 48 s (1 face) to 8.4 min (14 faces) on 16 vCPUs, summing to 13 min.", "r²SCAN single point, 25 runs: from 14 s (40 atoms, 25 k-points, cell with vacuum) to 8.0 min (128 atoms, 64 k-points, cell with vacuum) on 16 vCPUs, summing to 34 min.", "r²SCAN single point, 11 runs: from 6 s (8 atoms, 144 k-points) to 40 s (64 atoms, 10 k-points, cell with vacuum) on 4 vCPUs, summing to 3.1 min.", "r²SCAN relaxation in a fixed cell (32 atoms, 16 k-points, cell with vacuum, 5 steps): 4 s on one H100 GPU.", "r²SCAN relaxation in a fixed cell, 3 runs (cell with vacuum, 5 steps): from 19 s (64 atoms, 8 k-points) to 53 s (96 atoms, 8 k-points) on 16 vCPUs (AMD EPYC), summing to 99 s.", "r²SCAN single point with band energies, 2 runs (cell with vacuum): 42 s (48 atoms, 16 k-points, bands at 38 k-points) and 97 s (96 atoms, 10 k-points, bands at 26 k-points) on 16 vCPUs (AMD EPYC).", "r²SCAN single point with band energies, 2 runs (8 atoms, bands at 1 k-point): 6 s (75 k-points) and 7 s (5×5×5 k-mesh) on 4 vCPUs (AMD EPYC).", "HSE06 single point with band energies (8 atoms, 75 k-points, bands at 1 k-point): 5 s on 16 vCPUs (AMD EPYC).", "HSE06 single point, 2 runs (cell with vacuum): 1.8 min (32 atoms, 9 k-points) and 10 min (64 atoms, 6 k-points) on 16 vCPUs (AMD EPYC).", "Together these used 17 vCPU-hours and 4 s of an H100.", "These runs were for 8 cuts of its faces together."]}}